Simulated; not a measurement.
{"formula": "La3ScSe6", "space_group": "Cmc2_1", "property": "band gap", "method": {"name": "HSE06, without phonons or spin–orbit coupling, but for the values that name the coupling", "program": "dft", "known_error": "In our tests on 150 semiconductors to which it gave 1 to 4 eV, HSE06 missed the measured gap by 0.3 eV on average, and was up to about 1 eV too narrow in ionic ones."}, "notes": ["HSE06's band edges were sought on its k-mesh, at points where the ground state's bands lie at or near their edges, and where its own levels pointed to a narrower gap. So a place that symmetry doesn't fix is usually taken from those bands, and is only rough.", "Coordinates of k are in the reciprocal axes of the conventional cell."], "caution": "The crystal's structure or ground state is in some doubt; see the notes after the results.", "structure": {"cell": {"a": 11.612, "b": 14.408, "c": 7.164}, "sites": [["La", "4a", 0, 0.0997, 0], ["La", "8b", 0.1846, 0.3991, 0.0815], ["Sc", "4a", 0, 0.3041, 0.6164], ["Se", "4a", 0, 0.2773, 0.2605], ["Se", "4a", 0, 0.465, 0.7783], ["Se", "8b", 0.1626, 0.0273, 0.2901], ["Se", "8b", 0.1662, 0.2345, 0.7977]], "relaxed_in": "r²SCAN+rVV10", "starting_structure": "a calculated one from the Alexandria database"}, "values": {"band_gap_eV": 2.74, "gap_type": "indirect, but nearly direct", "valence_top_at": "zone-boundary point k = (0, 1, 0)", "conduction_bottom_at": "near k = (0, 0, 0.28)", "least_direct_gap_eV": 2.75, "least_direct_gap_at": "zone-boundary point k = (0, 1, 0)", "band_gap_with_spin_orbit_eV": 2.7}, "ground_state": {"method": "r²SCAN+rVV10", "program": "dft", "energy_above_hull_meV_per_atom": 103, "band_gap_eV": 2.24, "magnetic_order": "none"}, "notes_on_the_results": {"notes": ["The gap with spin–orbit coupling is HSE06's, less the 0.04 eV that the coupling takes from the gap in r²SCAN on this structure.", "The remaining notes are on the crystal's structure and ground state.", "The crystal lies 103 meV per atom above another structure of this formula, one built by analogy with a form of Sm₃CrSe₆, in space group Pnnm."]}, "run_times": {"this_property": ["HSE06 single point with band energies (20 atoms, 16 k-points, bands at 4 k-points): 1.8 min on 32 vCPUs (Intel Xeon).", "r²SCAN single point, 2 runs (20 atoms): 23 s (16 k-points) and 61 s (64 k-points) on 4 vCPUs (Intel Xeon).", "r²SCAN single point with band energies, 2 runs (20 atoms, 16 k-points): 41 s (bands at 47 k-points) and 54 s (bands at 27 k-points) on 16 vCPUs (Intel Xeon).", "r²SCAN single point with band energies (20 atoms, 16 k-points, bands at 11 k-points): 55 s on 4 vCPUs (Intel Xeon).", "r²SCAN+SOC single point with band energies (20 atoms, 16 k-points, with a search for the band edges over many further k-points): 5.8 min on 16 vCPUs (Intel Xeon).", "Together these used 3.0 vCPU-hours.", "Of these, the runs added for a study of the band edges with spin–orbit coupling (methods run: r²SCAN, r²SCAN+SOC) used 2.1 vCPU-hours.", "A calculation may also rest on runs that weren't added for it."]}}